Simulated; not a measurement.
{"formula": "BaRuF6", "space_group": "R-3m", "property": "Mössbauer parameters", "of": {"nucleus": "99Ru"}, "method": {"name": "r²SCAN", "program": "dft", "known_error": "In our tests its isomer shifts missed 11 measured ones by 0.06 mm/s on average, of a range of 1.9."}, "notes": ["The parameters are for atoms at rest. Velocities are for the γ ray of 89.4 keV. The coupling is eQVzz, for the excited level's tabulated quadrupole moment Q of +231 mb (Stone, IAEA, INDC(NDS)-0833, 2021).", "The hyperfine field rests on the calculated magnetic order, leaves out its orbital and dipolar parts, which can be as large, and isn't given as a value. In our tests on two oxides, with parallel spins, it was 0.9 and 2.9 times the measured one.", "The isomer shift is against Ru metal, from the density at the nucleus by a straight line that is fitted to the measured shifts of 11 sites. Four of those are complex ions, which we calculated in salts of our own choice. We haven't compared this nucleus's calculated couplings with measured ones.", "The gradients are those of the magnetic state, whose order, uneven filling of the orbitals or slight distortion can give a site a gradient or an asymmetry that the structure's symmetry forbids.", "The gradient at Ru depends on how its open d shell is filled, which spin–orbit coupling, left out here, can change. In our tests on four salts of Fe with nearly degenerate d orbitals, the splittings were mostly 1.6 to 3 times too large.", "The remaining notes are on the crystal's structure and ground state.", "r²SCAN can choose the wrong magnetic order, or give one to a crystal that really has none."], "caution": "The crystal's structure or ground state is in some doubt; see the notes after the results.", "values": {"sites": {"Ru": {"isomer_shift_mm_per_s": -0.32, "quadrupole_coupling_mm_per_s": 1.91, "Vzz_1e21_V_per_m2": 24.7, "asymmetry": 0.46, "Vzz_axis": "at right angles to c", "contact_hyperfine_field_T": null}}}, "structure": {"cell": {"a": 7.496, "c": 7.205}, "sites": [["Ba", "3a", 0, 0, 0], ["Ru", "3b", 0, 0, 0.5], ["F", "18h", 0.1183, 0.8817, 0.6607]], "relaxed_in": "r²SCAN", "starting_structure": "a calculated one, made by putting other elements into a structure from the Materials Project or the Crystallography Open Database and relaxing it with the learned potential PET-OMat"}, "ground_state": {"method": "r²SCAN", "program": "dft", "energy_above_hull_meV_per_atom": 0, "magnetic_order": "antiferromagnetic"}, "notes_on_the_results": {"notes": ["At Ru the calculation gives a contact hyperfine field of size 41.5 T.", "By Löwdin's projections, Ru's d orbitals hold 5.87 electrons, and dxy + dx²−y² − (dxz + dyz)/2 − dz² is +0.67, with z along the axis of Vzz. These counts move charge from anions to cations, so they compare only between sites with like neighbours, and to about 0.03 electron. A positive imbalance makes Vzz more positive, but uneven p orbitals, which aren't counted, often outweigh it.", "The remaining notes are on the crystal's structure and ground state.", "In its magnetic order, a distortion strains the crystal by up to 1.6% and shifts atoms by up to 0.01 Å, which is averaged out in the structure that is given.", "Without a U, the gap in r²SCAN of a compound with moments on an open d shell can be several times too narrow.", "The ground state leaves out spin–orbit coupling, which is strong on Ru, and can change or remove the moments, and with them the order and any gap."]}, "run_times": {"this_property": ["r²SCAN single point with electric field gradients (16 atoms, 216 k-points, spin-polarised): 34 s on 16 vCPUs (AMD EPYC).", "r²SCAN single point (16 atoms, 216 k-points, spin-polarised): 29 s on 16 vCPUs (AMD EPYC).", "Together these used 17 vCPU-minutes."]}}